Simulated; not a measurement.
{"series": "β-Hydride elimination from iPr in M(iPr)(OMe)3, in the gas", "what_changes": "the central atom, M", "about": "These values are gathered from the members' own records, and the series may have further members that aren't given here. A pair of members is compared in the methods that have both. The methods disagree on it if two put it in opposite orders, each by more than any stated margin, and it's otherwise too close to tell if one is within that margin. Signs are counted likewise. A percentage is null where the mean size is within the margin. Agreement between methods doesn't show that they're right.", "quantities": [{"quantity": "the reaction's enthalpy at 298 K, in kJ/mol", "methods_and_checks": ["Single points, in Gaussian bases, on PBE0-D3(BJ) structures, with shared vibrational and spin–orbit terms. CCSD(T) is in a triple-zeta basis, with MP2's correction to quadruple zeta. A member may never have been made. The check that follows covers only the members that are marked as within it. On 16 measured enthalpies of reductive elimination (of H2, CH4, SiH4 or a halogen, mostly from groups 13 and 14), ωB97M-V is off by a mean of 11 kJ/mol (3.7%), and passes the marks that were set beforehand."], "members": [{"member": "Ti(iPr)(OMe)3", "ωB97M-V": 108.0, "PBE0-D3(BJ)": 123.5, "r²SCAN-D4": 119.4, "ωB97M(2)": 112.2, "CCSD(T)": 114.8}, {"member": "Zr(iPr)(OMe)3", "ωB97M-V": 97.2, "PBE0-D3(BJ)": 112.4, "r²SCAN-D4": 107.0, "ωB97M(2)": 100.3, "CCSD(T)": 99.9}, {"member": "Hf(iPr)(OMe)3", "ωB97M-V": 96.9, "PBE0-D3(BJ)": 110.1, "r²SCAN-D4": 104.9, "ωB97M(2)": 101.5, "CCSD(T)": 97.9}, {"member": "Si(iPr)(OMe)3", "ωB97M-V": 123.7, "PBE0-D3(BJ)": 132.4, "r²SCAN-D4": 124.1, "ωB97M(2)": 122.2, "CCSD(T)": 118.1}], "agreement": {"margin": 4.0, "all methods": {"on_each_member's_sign": {"agree": 4, "disagree": 0}, "on_each_pair's_order": {"agree": 4, "disagree": 0, "too_close_to_tell": 2}}, "PBE0-D3(BJ) against ωB97M-V": {"on_each_member's_sign": {"agree": 4, "disagree": 0}, "on_each_pair's_order": {"agree": 5, "disagree": 0, "too_close_to_tell": 1}, "mean_difference": 13.1, "mean_absolute_difference_as_percent_of_the_mean_size": 12.4, "mean_absolute_difference_in_changes_between_members_as_percent_of_their_mean_size": 24.6}, "r²SCAN-D4 against ωB97M-V": {"on_each_member's_sign": {"agree": 4, "disagree": 0}, "on_each_pair's_order": {"agree": 5, "disagree": 0, "too_close_to_tell": 1}, "mean_difference": 7.4, "mean_absolute_difference_as_percent_of_the_mean_size": 7.0, "mean_absolute_difference_in_changes_between_members_as_percent_of_their_mean_size": 38.2}, "ωB97M(2) against ωB97M-V": {"on_each_member's_sign": {"agree": 4, "disagree": 0}, "on_each_pair's_order": {"agree": 5, "disagree": 0, "too_close_to_tell": 1}, "mean_difference": 2.6, "mean_absolute_difference_as_percent_of_the_mean_size": 3.1, "mean_absolute_difference_in_changes_between_members_as_percent_of_their_mean_size": 21.3}, "CCSD(T) against ωB97M-V": {"on_each_member's_sign": {"agree": 4, "disagree": 0}, "on_each_pair's_order": {"agree": 4, "disagree": 0, "too_close_to_tell": 2}, "mean_difference": 1.22, "mean_absolute_difference_as_percent_of_the_mean_size": 3.8, "mean_absolute_difference_in_changes_between_members_as_percent_of_their_mean_size": 42.7}}}, {"quantity": "the saddle point's enthalpy over the separate reactants at 298 K, in kJ/mol", "methods_and_checks": ["Single points, in Gaussian bases, on PBE0-D3(BJ) structures, with shared vibrational and spin–orbit terms. CCSD(T) is in a triple-zeta basis, with MP2's correction to quadruple zeta. A member may never have been made. The check that follows covers only the members that are marked as within it. A check on 9 measured activation energies (of β-hydride elimination from alkyls of B, Al and Ga, and of the decay of SiH4, Si2H6 and GeH4) missed its marks, as only 5 gave a saddle in PBE0. With ωB97M-V added for such saddles, 9 of the same cases give one, and ωB97M-V is off by a mean of 10 kJ/mol (6.3%), and most on Si2H6, whose saddle lies under its products. Its changes between like molecules are 83% off, and too few are clear for a verdict."], "members": [{"member": "Ti(iPr)(OMe)3", "ωB97M-V": 147.4, "PBE0-D3(BJ)": 147.6, "r²SCAN-D4": 137.7, "ωB97M(2)": 147.4, "CCSD(T)": 147.6}, {"member": "Zr(iPr)(OMe)3", "ωB97M-V": 132.6, "PBE0-D3(BJ)": 132.6, "r²SCAN-D4": 122.7, "ωB97M(2)": 136.3, "CCSD(T)": 135.5}, {"member": "Hf(iPr)(OMe)3", "ωB97M-V": 146.0, "PBE0-D3(BJ)": 144.4, "r²SCAN-D4": 135.7, "ωB97M(2)": 148.4, "CCSD(T)": 149.0}, {"member": "Si(iPr)(OMe)3", "ωB97M-V": 344.8, "PBE0-D3(BJ)": 334.5, "r²SCAN-D4": 324.2, "ωB97M(2)": 349.8, "CCSD(T)": 349.9}], "agreement": {"margin": 4.0, "all methods": {"on_each_member's_sign": {"agree": 4, "disagree": 0}, "on_each_pair's_order": {"agree": 5, "disagree": 0, "too_close_to_tell": 1}}, "PBE0-D3(BJ) against ωB97M-V": {"on_each_member's_sign": {"agree": 4, "disagree": 0}, "on_each_pair's_order": {"agree": 5, "disagree": 0, "too_close_to_tell": 1}, "mean_difference": -2.93, "mean_absolute_difference_as_percent_of_the_mean_size": 1.6, "mean_absolute_difference_in_changes_between_members_as_percent_of_their_mean_size": 5.2}, "r²SCAN-D4 against ωB97M-V": {"on_each_member's_sign": {"agree": 4, "disagree": 0}, "on_each_pair's_order": {"agree": 5, "disagree": 0, "too_close_to_tell": 1}, "mean_difference": -12.6, "mean_absolute_difference_as_percent_of_the_mean_size": 6.6, "mean_absolute_difference_in_changes_between_members_as_percent_of_their_mean_size": 5.2}, "ωB97M(2) against ωB97M-V": {"on_each_member's_sign": {"agree": 4, "disagree": 0}, "on_each_pair's_order": {"agree": 5, "disagree": 0, "too_close_to_tell": 1}, "mean_difference": 2.78, "mean_absolute_difference_as_percent_of_the_mean_size": 1.4, "mean_absolute_difference_in_changes_between_members_as_percent_of_their_mean_size": 2.6}, "CCSD(T) against ωB97M-V": {"on_each_member's_sign": {"agree": 4, "disagree": 0}, "on_each_pair's_order": {"agree": 5, "disagree": 0, "too_close_to_tell": 1}, "mean_difference": 2.8, "mean_absolute_difference_as_percent_of_the_mean_size": 1.5, "mean_absolute_difference_in_changes_between_members_as_percent_of_their_mean_size": 2.3}}}]}